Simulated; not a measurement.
{"formula": "Ni2RhS4", "space_group": "Imma", "property": "band gap", "method": {"name": "HSE06, without phonons or spin–orbit coupling", "program": "dft", "known_error": "In our tests HSE06 and r²SCAN disagreed on which magnets are half-metals, as on Co₂MnSi and Co₂FeSi, and we have no test of one spin's gap against measurement."}, "notes": ["HSE06 exaggerates a metal's splitting of the spins, and can make a half-metal of one that really has no such gap, or no moments.", "The calculation keeps the crystal's symmetry, so it could miss a gap that needs orbitals or charges to order, or atoms to pair.", "An atomic sphere holds only a third to three quarters of a 4d or 5d ion's spin.", "The remaining notes are on the crystal's structure and ground state.", "Without a U, r²SCAN can turn an insulating sulfide or selenide with moments into a metal, as r²SCAN did GaV₄S₈ in our tests, though most such metals had no gap in HSE06 either."], "caution": "Some of these results are doubtful; see the notes after them.", "structure": {"cell": {"a": 6.721, "b": 6.784, "c": 9.537}, "sites": [["Ni", "4c", 0.25, 0.25, 0.25], ["Ni", "4e", 0, 0.25, 0.6252], ["Rh", "4a", 0, 0, 0], ["S", "8h", 0, 0.0159, 0.2471], ["S", "8i", 0.2404, 0.25, 0.0108]], "relaxed_in": "r²SCAN", "starting_structure": "a calculated one from the Materials Project"}, "values": {"band_gap_eV": 0.0, "sizes_of_the_largest_moments_within_atomic_spheres_μB": {"Ni": 1.27, "S": 0.12, "Rh": 0.11}}, "ground_state": {"method": "r²SCAN", "program": "dft", "energy_above_hull_meV_per_atom": 0, "band_gap_eV": 0.0, "magnetic_order": "ferrimagnetic", "kind_of_order_is_decided_in_this_method": false}, "notes_on_the_results": {"notes": ["It is a half-metal in HSE06: the majority spin has a gap of 1.55 eV, with the Fermi level about 0.3 eV above the gap's lower edge.", "The moments change markedly in HSE06: one on Ni is 1.27 μB, against 0.41 μB in r²SCAN.", "In r²SCAN it isn't a half-metal.", "HSE06's run for the gap ends with other moments than the ground state's: the net moment per formula unit goes from 0.27 to 1.00 μB.", "The remaining notes are on the crystal's structure and ground state.", "DFT often gives a metal weak moments that the real one lacks, so this one's may not be real."]}, "run_times": {"this_property": ["HSE06 single point with band energies (14 atoms, 4×4×4 k-mesh, bands at 2 k-points, spin-polarised): 92 s on 16 vCPUs (AMD EPYC).", "PBEsol+U single point (14 atoms, 16 k-points, spin-polarised): 11 s on 4 vCPUs (AMD EPYC).", "HSE06 single point (14 atoms, 4×4×4 k-mesh, spin-polarised): 70 s on 16 vCPUs (AMD EPYC).", "Together these used 44 vCPU-minutes."]}}